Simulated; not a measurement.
{"material": "amorphous InGaZnO₄", "defect": "As in place of Ga", "method": "These results are calculated by density functional theory, in the hybrid HSE06 unless a key names another functional. The film is modelled by 6 periodic cells, with no surface, which were chosen from 8 for a low energy and a wide gap. First the learned potential PET-MAD-S 1.6 quenched them from the melt at about 60 K/ps, with springs to keep hot anions from pairing. r²SCAN then aged each by keeping whichever of over 100 local disturbances lowered it, and r²SCAN+rVV10 relaxed it to zero stress. Plain r²SCAN then relaxed its atoms once more. Each site is a random Ga atom of a cell. The film only relaxes about the defect, and isn't melted or annealed with it, so an impurity that was there during growth may be bonded otherwise. Our plane-wave PAW DFT code relaxed each charge at fixed volume and spin, first in r²SCAN (500 eV) from distorted starts and from the neighbouring charges' structures, and then in HSE06 (450 eV) from the best of those, at the k-point (¼, ¼, ¼), with Γ too for the band edges. Spin–orbit coupling and zero-point motion are left out. Charged cells have Kumagai and Oba's correction, and vertical levels that of Gake et al., both in our own code, with the film's dielectric constants from perturbation theory in r²SCAN, at Γ in one to three of its cells.", "known_error": "In our tests, mostly on vacancies, H and main-group guests in oxides and nitrides, a site's thermodynamic level in HSE06 moved by 0.05 eV in VASP at the same structures (root mean square), by 0.2 in a cell four times as large, and by 0.2 with 60% more starts, which moved a mean of six sites by 0.1. Most hardly moved, and a few by 1 eV or more. Those starts moved HSE06's vertical levels by 0.4 eV, and formation energies in both HSE06 and r²SCAN by 0.2, apart from two sites in Si₃N₄. Where we compared them, HSE06's gaps of such cells lay from about 1.5 eV under measured ones (SiO₂ and AlN) to about 1 over (Nb₂O₅), so whether a level near an edge is in a real film's gap isn't settled.", "check_against_measurements": "In HSE06, eleven vertical levels in amorphous oxides were 0.9 eV from measured absorption, photoemission and detrapping energies (root mean square), which misses our bar of 0.6, though an absorption also has the attraction that these leave out. The error in a change was 1.2 eV, against 2.1 for predicting none. HSE06's thermodynamic levels in two silicate glasses failed against redox potentials in melts: under 80% of pairs were in order, and changes were worse than predicting none. A melt compensates each charge and these cells don't, and the errors follow the defect's charge, by about 1 eV for each unit.", "definitions": "A level is the Fermi level at which two relaxed charges are equal in energy, whatever barrier lies between them. A vertical level keeps the atoms of its first charge, and has no attraction between electron and hole. Each method's edges are its own highest filled and lowest empty levels of the same cell with nothing added. They can be tail states, and they and the film's own traps can lie on the miscoordinated atoms that a fast quench leaves. U is the level at which a charge gains an electron less that at which it loses one. It is given only at sites where every carrier is on or beside the defect, and the spin on the As changes in both steps with no bond between anions made or broken, so its mean needn't be the difference of the mean levels. A carrier counts as spread if under about half of it lies in a sphere of 15 atoms' volume. So small a cell can't hold a shallow, hydrogen-like state. A state with no unpaired electron is spin-restricted. Each method has its own state of each charge, which is the lowest that it found, except that one with a spread carrier has to be 0.7 eV lower to count, and one with a carrier trapped elsewhere 0.5 eV. Charges that weren't tried can be lower, as the film itself can trap further carriers. A bond is any contact within 0.45 Å of the covalent radii's sum that no third atom bridges at over 80°. Formation energies have the Fermi level at the method's own valence edge, and exchange atoms with black As and α-Ga. They leave out what the glass itself gained, where undoing the defect shows a gain. If the As held all the change, its formal valence would be the charge plus 3. An atom's spin or share is that in its Voronoi cell.", "charges_tried": ["+2", "+1", "0", "−1"], "site": "4 of 6", "place_angstrom": [9.52, 4.23, 11.1], "bonds_of_the_Ga_that_was_there_in_r2scan": "O at 1.80, O at 1.83, O at 1.84, O at 1.89 Å", "the_host_cells_atoms_by_number_of_bonds_in_r2scan": {"Ga": {"4": 9, "5": 5, "6": 1}, "In": {"5": 5, "6": 10}, "O": {"3": 24, "4": 36}, "Zn": {"4": 11, "5": 4}}, "structure_before_relaxing_made_from_the_r2scan_host": {"lattice_angstrom": [[10.903, -0.011, -0.027], [-0.012, 10.698, -0.102], [-0.027, -0.1, 10.955]], "positions_angstrom": {"Ga1": [5.69, 5.49, 4.15], "Ga2": [9.83, 1.01, 4.79], "Ga3": [4.11, -0.54, 3.29], "Ga4": [3.78, 9.61, 0.17], "Ga5": [2.34, 6.7, 9.95], "Ga6": [9.78, 8.36, 5.24], "Ga7": [8.16, 7.44, -0.08], "Ga8": [10.02, 4.22, 5.88], "Ga9": [1.46, 1.82, 6.13], "Ga10": [1.55, 4.39, 7.52], "Ga11": [-0.01, 6.71, 0.47], "Ga12": [7.14, 2.9, 5.71], "Ga13": [5.01, 8.21, 5.47], "Ga14": [5.27, 1.11, 8.09], "In15": [8.59, 1.51, 8.51], "In16": [2.72, 9.09, 8.07], "In17": [6.26, 4.55, 12.26], "In18": [7.21, 10.22, 10.59], "In19": [3.75, 6.66, 1.92], "In20": [1.58, 0.93, 1.96], "In21": [7.14, 10.53, 5.3], "In22": [9.68, 1.56, 0.81], "In23": [7.26, 4.57, 8.95], "In24": [11.16, 9.44, 10.3], "In25": [0.88, 8.36, 2.6], "In26": [9.12, 5.59, 3.28], "In27": [4.13, 5.8, 7.1], "In28": [4.2, 4.17, -1.23], "In29": [3.87, 2.98, 3.33], "O30": [9.85, 7.59, 10.16], "O31": [3.21, 2.49, 10.66], "O32": [10.76, 5.06, 7.33], "O33": [8.02, 0.63, 1.49], "O34": [9.54, 3.87, 1.92], "O35": [7.96, 1.67, 4.49], "O36": [6.08, 3.6, 10.45], "O37": [9.01, 0.54, 6.68], "O38": [3.69, 0.23, 8.37], "O39": [5.23, 7.38, 3.78], "O40": [9.3, 10.7, 9.89], "O41": [10.69, 9.85, 1.39], "O42": [1.63, 2.57, 7.81], "O43": [3.7, 7.79, 6.78], "O44": [4.45, 4.93, 2.85], "O45": [3.91, 9.66, 4.97], "O46": [2.21, 10.51, 0.02], "O47": [7.72, 8.63, 1.25], "O48": [5.56, 3.63, 4.93], "O49": [2.52, 4.99, 6.0], "O50": [9.61, 8.48, 7.1], "O51": [2.04, 9.99, 3.12], "O52": [8.32, 4.37, 5.25], "O53": [5.74, 2.71, 2.07], "O54": [2.07, 6.73, 3.03], "O55": [0.3, 5.04, -0.19], "O56": [-0.04, 4.95, 4.36], "O57": [3.71, 8.11, 9.82], "O58": [3.05, 5.4, 11.16], "O59": [10.59, 1.43, 3.07], "O60": [8.25, 6.23, 7.98], "O61": [0.65, 8.06, 4.85], "O62": [8.11, 5.48, 10.88], "O63": [6.79, 0.59, 8.94], "O64": [1.24, 7.59, 8.7], "O65": [5.65, 6.68, 0.85], "O66": [0.68, 2.01, 0.3], "O67": [3.73, 1.06, 2.41], "O68": [1.96, 3.17, 2.44], "O69": [5.79, 6.15, 5.9], "O70": [6.55, 8.85, 6.33], "O71": [7.79, 3.18, 7.49], "O72": [5.41, 5.67, 8.77], "O73": [10.7, 2.55, 5.58], "O74": [2.7, 5.26, 8.66], "O75": [1.02, 10.36, 8.58], "O76": [4.71, 2.93, 8.02], "O77": [8.9, 2.84, 10.13], "O78": [7.13, 5.43, 2.98], "O79": [0.73, 0.15, 5.84], "O80": [7.06, 8.27, 9.62], "O81": [9.15, 9.87, 4.26], "O82": [2.93, 2.13, 5.09], "O83": [6.08, 10.27, 3.39], "O84": [8.66, 7.05, 4.75], "O85": [10.09, 7.01, 2.05], "O86": [5.94, 1.32, 6.31], "O87": [4.17, 8.82, 1.79], "O88": [1.47, 7.77, 0.44], "O89": [5.23, 10.69, 0.02], "Zn90": [7.69, 8.19, 7.76], "Zn91": [10.29, 6.86, 8.16], "Zn92": [1.55, 6.1, 4.72], "Zn93": [0.2, 3.35, 3.21], "Zn94": [1.78, 3.77, 0.58], "Zn95": [10.51, 10.23, 7.29], "Zn96": [5.43, 7.18, 9.97], "Zn97": [4.33, 2.7, 6.2], "Zn98": [8.96, 9.74, 2.29], "Zn99": [1.98, 9.57, 5.04], "Zn100": [7.74, 6.07, 6.13], "Zn101": [6.83, 1.35, 2.84], "Zn102": [2.18, 1.23, 9.48], "Zn103": [4.72, 1.74, 0.7], "Zn104": [6.16, 8.3, 2.34], "As105": [9.52, 4.23, 11.1]}}, "gap_in_hse06_ev": 2.78, "gap_in_r2scan_ev": 1.63, "levels": [{"charges": "+2/+1", "above_valence_edge_in_hse06_ev": 3.1, "below_conduction_edge_in_hse06_ev": -0.32, "above_valence_edge_in_r2scan_ev": 2.12, "notes_on_hse06": ["Here it lies above the conduction edge, so charge +1 is at best metastable."]}, {"charges": "+1/0", "above_valence_edge_in_hse06_ev": 1.18, "below_conduction_edge_in_hse06_ev": 1.61, "above_valence_edge_in_r2scan_ev": 0.28}, {"charges": "0/−1", "above_valence_edge_in_hse06_ev": 3.89, "below_conduction_edge_in_hse06_ev": -1.1, "above_valence_edge_in_r2scan_ev": 2.94, "notes_on_hse06": ["Here it lies above the conduction edge, so charge −1 is at best metastable."]}, {"charges": "+2/0", "above_valence_edge_in_hse06_ev": 2.14, "below_conduction_edge_in_hse06_ev": 0.65, "above_valence_edge_in_r2scan_ev": 1.2}], "vertical_levels": [{"from_charge": "+1", "to_charge": "+2", "above_valence_edge_in_hse06_ev": 1.13, "below_conduction_edge_in_hse06_ev": 1.65}, {"from_charge": "−1", "to_charge": "0", "above_valence_edge_in_hse06_ev": 1.8, "below_conduction_edge_in_hse06_ev": 0.99}], "u_by_charge_in_hse06_ev": {"+1": -1.92, "0": 2.71}, "gained_by_the_glass_itself_in_hse06_ev": 0.06, "states_in_hse06": [{"charge": "+2", "unpaired_electrons": 0, "lowest_of_the_charges_tried_at_fermi_levels": "below 2.14 eV", "formation_energy_in_r2scan_ev": -0.83, "correction_included_in_hse06_ev": 0.57, "bonds_of_the_added_As": "O at 1.68, O at 1.69, O at 1.70, O at 1.71 Å", "unpaired_electrons_tried_in_either_method": [0], "starts": {"HSE06": 1, "r²SCAN": 12}, "largest_force_ev_per_angstrom": 0.023, "relaxed_positions_of_atoms_that_moved_over_0.15_angstrom": {"Ga5": [2.2, 6.68, 10.02], "Ga7": [7.72, 7.42, -0.03], "Ga11": [-0.61, 6.62, 0.4], "In17": [6.56, 4.51, 12.16], "In19": [3.98, 6.72, 1.98], "In22": [9.68, 0.88, 1.15], "In23": [7.45, 4.64, 8.99], "In24": [11.06, 9.27, 10.2], "In25": [1.0, 8.22, 2.44], "O30": [9.56, 7.69, 10.1], "O33": [7.72, 1.0, 1.21], "O36": [6.22, 3.64, 10.37], "O41": [10.58, 9.72, 1.35], "O44": [4.36, 4.97, 3.0], "O46": [2.06, 10.6, 0.12], "O47": [7.64, 8.79, 1.24], "O55": [0.28, 4.95, 0.01], "O57": [3.53, 8.15, 9.91], "O58": [3.19, 5.53, 11.21], "O62": [8.36, 5.61, 11.05], "O65": [5.88, 6.67, 0.69], "O66": [0.18, 2.27, 0.32], "O73": [10.76, 2.57, 5.41], "O76": [4.6, 2.81, 8.06], "O77": [9.07, 3.26, 9.86], "O80": [6.84, 8.34, 9.59], "O85": [9.97, 7.11, 2.15], "O88": [1.09, 7.57, 0.38], "O89": [5.09, 10.79, -0.12], "Zn93": [0.24, 3.27, 3.35], "Zn94": [2.18, 4.07, 0.8], "Zn96": [5.23, 7.19, 9.85], "Zn98": [9.1, 8.98, 2.47], "Zn102": [2.32, 1.28, 9.28], "Zn104": [6.19, 8.58, 2.46], "As105": [10.07, 3.54, 11.18]}}, {"charge": "+1", "unpaired_electrons": 1, "carriers": "on or beside the defect", "formation_energy_in_r2scan_ev": 1.29, "correction_included_in_hse06_ev": 0.16, "bonds_of_the_added_As": "O at 1.76, O at 1.78, O at 1.81, O at 1.84 Å", "atoms_with_most_spin": [{"atom": "As105", "spin": 0.31}, {"atom": "O77", "spin": 0.23, "from_the_added_atom_angstrom": 1.8, "bonds": "As at 1.81, In at 2.14, In at 2.25 Å"}, {"atom": "O34", "spin": 0.2, "from_the_added_atom_angstrom": 1.8, "bonds": "As at 1.84, Zn at 2.02, In at 2.15 Å"}], "unpaired_electrons_tried_in_either_method": [1], "starts": {"HSE06": 1, "r²SCAN": 27}, "largest_force_ev_per_angstrom": 0.039, "relaxed_positions_of_atoms_that_moved_over_0.15_angstrom": {"Ga7": [7.97, 7.44, -0.16], "Ga11": [-0.32, 6.64, 0.52], "In17": [6.43, 4.58, 12.17], "In20": [1.7, 0.95, 2.08], "In22": [9.73, 0.92, 1.1], "In23": [7.41, 4.59, 9.0], "O33": [7.76, 0.94, 1.21], "O34": [9.7, 4.05, 2.04], "O41": [10.56, 9.72, 1.36], "O44": [4.31, 4.96, 3.03], "O46": [2.04, 10.56, 0.17], "O55": [0.17, 4.96, -0.04], "O57": [3.58, 8.13, 9.91], "O66": [0.1, 2.42, 0.35], "O71": [7.59, 3.14, 7.48], "O73": [10.74, 2.57, 5.4], "O76": [4.55, 2.79, 8.04], "O77": [9.2, 3.33, 9.51], "O80": [6.91, 8.31, 9.58], "O85": [9.97, 7.15, 2.16], "O88": [1.25, 7.65, 0.46], "O89": [5.1, 10.75, -0.09], "Zn94": [1.94, 3.89, 0.65], "Zn98": [9.03, 9.02, 2.45], "Zn102": [2.35, 1.3, 9.19], "As105": [9.8, 3.62, 11.19]}}, {"charge": "0", "unpaired_electrons": 0, "carriers": "on or beside the defect", "lowest_of_the_charges_tried_at_fermi_levels": "above 2.14 eV", "formation_energy_in_r2scan_ev": 1.58, "bonds_of_the_added_As": "O at 1.77, O at 1.77, O at 1.81 Å", "unpaired_electrons_tried_in_either_method": [0, 2], "starts": {"HSE06": 1, "r²SCAN": 43}, "largest_force_ev_per_angstrom": 0.039, "relaxed_positions_of_atoms_that_moved_over_0.15_angstrom": {"Ga11": [-0.45, 6.36, 0.39], "In17": [6.52, 4.6, 12.2], "In19": [3.88, 6.66, 2.01], "In22": [9.42, 2.2, 1.35], "In23": [7.48, 4.64, 9.07], "In24": [10.98, 9.39, 10.27], "In25": [0.85, 8.2, 2.43], "O32": [10.81, 4.96, 7.46], "O34": [9.66, 3.98, 2.21], "O40": [9.2, 10.54, 9.65], "O42": [1.77, 2.51, 7.7], "O44": [4.31, 4.92, 3.06], "O51": [2.01, 9.87, 3.02], "O55": [0.37, 4.77, -0.18], "O56": [0.0, 5.07, 4.51], "O58": [3.19, 5.43, 11.23], "O62": [8.23, 5.58, 10.96], "O66": [0.31, 2.11, 0.26], "O77": [9.06, 2.95, 10.09], "O88": [1.16, 7.46, 0.38], "Zn93": [0.3, 3.43, 3.4], "Zn94": [2.09, 4.0, 0.8], "Zn98": [9.03, 9.88, 2.23], "Zn102": [2.36, 1.17, 9.35], "As105": [10.8, 3.13, 9.88]}}, {"charge": "−1", "unpaired_electrons": 1, "carriers": "on or beside the defect", "formation_energy_in_r2scan_ev": 4.52, "correction_included_in_hse06_ev": 0.01, "bonds_of_the_added_As": "O at 1.77, O at 1.78 Å", "atoms_with_most_spin": [{"atom": "As105", "spin": 0.47}, {"atom": "O77", "spin": 0.12, "from_the_added_atom_angstrom": 1.8, "bonds": "As at 1.78, In at 2.27, In at 2.40, In at 2.42 Å"}, {"atom": "In15", "spin": 0.1, "from_the_added_atom_angstrom": 2.8, "bonds": "O at 2.03, O at 2.11, O at 2.11, O at 2.19, O at 2.40 Å"}], "other_minima": [{"uncorrected_energy_over_this_in_hse06_ev": -0.29, "unpaired_electrons": 1, "carriers": "some spread over the cell"}], "unpaired_electrons_tried_in_either_method": [1], "starts": {"HSE06": 2, "r²SCAN": 41}, "largest_force_ev_per_angstrom": 0.021, "relaxed_positions_of_atoms_that_moved_over_0.15_angstrom": {"Ga5": [2.08, 6.45, 10.08], "Ga11": [-0.31, 6.48, 0.45], "In15": [8.53, 1.38, 8.44], "In16": [2.68, 8.92, 8.17], "In17": [6.48, 4.63, 12.18], "In22": [9.42, 2.27, 1.28], "In23": [7.48, 4.6, 9.1], "In24": [11.01, 9.39, 10.32], "O33": [8.02, 0.81, 1.43], "O34": [9.75, 4.06, 2.12], "O38": [3.72, 0.06, 8.33], "O40": [9.18, 10.44, 9.64], "O42": [1.76, 2.52, 7.72], "O44": [4.27, 4.95, 3.12], "O47": [7.72, 8.78, 1.21], "O55": [0.67, 5.17, -0.33], "O56": [0.01, 5.05, 4.49], "O58": [3.24, 5.41, 11.23], "O64": [1.25, 7.4, 8.64], "O66": [0.28, 2.07, 0.1], "O68": [1.9, 3.03, 2.32], "O77": [8.94, 2.99, 10.16], "O88": [1.24, 7.72, 0.4], "Zn93": [0.32, 3.45, 3.35], "Zn94": [1.94, 3.97, 0.63], "Zn98": [9.01, 9.91, 2.19], "Zn102": [2.4, 1.11, 9.39], "As105": [10.61, 2.79, 9.56]}}]}